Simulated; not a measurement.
{"fragment": "SiH3Cl", "formula": "SiH3Cl", "covered_by": "Si*, 16 in the cell, or 13.7 a nm²", "face": "CoSi(100)", "about": "Part of a network of reactions for the thermal atomic layer deposition of CoSi on itself. The slab was cut from the crystal at rev-vdW-DF2's lattice (a = 4.419 Å), and is 7.5 Å thick, with its lowest 50% of atoms held and Co and Si outermost. In rev-vdW-DF2 it had the lowest surface energy, by only 1 to 3%, of 29 endings of 6 low-index faces that aren't polar, each in its smallest cell, at chemical potentials midway between those of the film's equilibria with its two neighbouring solids. In rev-vdW-DF2's tests of this slab with Cl, CO and an adatom, a finer k-mesh than the energies' moved an energy of adsorption by up to 0.008 eV (0.5%), a wider cell (where the site was the same) by 0.005 eV (0.3%), and more held layers by 0.01 eV (0.7%), where the percentages are of those energies' mean size. The clean slab has no moment in rev-vdW-DF2, but r²SCAN+rVV10 has a magnetic state that is 20 meV an atom lower, which isn't used.", "method": "Plane-wave PAW DFT in our DFT code. rev-vdW-DF2 made the structures and vibrations, from starts that learned potentials proposed, and r²SCAN+rVV10, optB88-vdW and RPBE are single points on those structures. optB88-vdW is close kin to rev-vdW-DF2, so their agreement shows little. RPBE has no dispersion, so it binds large fragments too weakly, to the slab and to each other. A star marks what is adsorbed. Energies are electronic, with no zero-point energy unless they say so. PET-MAD ran with D3 dispersion. The slab is Co48Si48, with its lowest 48 atoms held, in a cell of 1.17 nm² by 27.5 Å, with a dipole correction. Its k-mesh is 2×2 shifted for structures and 3×3 for energies, which are extrapolated from a Gaussian smearing of 0.2 eV. Each energy had a search for lower electronic states. rev-vdW-DF2's also tested for a magnet, and the other methods have spin only where it found one. In a bond or a structure the slab's atoms are marked (s) and the layer's (l), and z is from the slab's highest atom under the layer alone. Atoms count as bonded within 1.22 times the sum of their covalent radii plus 0.1 Å, and hollows of different stacking aren't told apart. Wavenumbers are with the slab held still, so by the reduced mass the stretch of a bond to one of its atoms is too low, by up to about half where that atom is much the lighter. The layer is held still too, so the stretch of a heavy atom's bond to one of its light atoms can be several times too low. The layer serves as the surface. Its atoms stay near their places in the lowest arrangement found in which all touch the slab, and none of the slab's moves by over about 1.8 Å. Each energy is taken against that layer alone. Whatever the equation names is added to the whole layer. Whether such a layer would form, or last at a process's temperature, isn't tested here.", "the_layer_alone_in_rev-vdW-DF2": {"copies_by_their_bonds": {"Si to 1 Co and 1 Si": 6, "Si to 2 Co and 1 Si": 3, "Si to 1 Co": 2, "Si to 2 Co and 2 Si": 2, "Si to 1 Si": 2, "Si to 2 Co and 3 Si": 1}, "contacts_of_bonding_length_between_copies": {"Si–Si": 22}}, "known_errors": ["Against 9 binding energies of H, O and small molecules on Ru, Rh and Ir, derived from measurements, the mean absolute error was 0.33 eV (29% of the mean size) in rev-vdW-DF2, 0.49 (43%) in r²SCAN+rVV10, 0.33 (29%) in optB88-vdW and 0.29 (25%) in RPBE. In rev-vdW-DF2, all of them were too strong. RPBE's error is mostly that of NH₃ and two alkanes, which it binds too weakly or not at all. In rev-vdW-DF2, 7 differences between them of over 0.2 eV (0.61 on average) were 25% off, and 100% had the right sign. So rev-vdW-DF2 missed our pass mark (0.2 eV and 25%, with differences under 50% off and 85% right in sign). Trends between faces are barely tested. No measured case had a halogen, a precursor or a large ligand, or was on Mo or a compound.", "That check is of clean faces. Among spectators only two values were checked, water's binding among O on Ru and CO's barrier to burning among O on Rh (with 0.44 of a layer, against the measured 0.5), and the mean absolute error was 0.18 eV (20% of the mean size) in rev-vdW-DF2, 0.33 (37%) in r²SCAN+rVV10, 0.18 (21%) in optB88-vdW and 0.27 (30%) in RPBE. These are too few for a pass.", "A lower arrangement may exist. A fragment that is no step's reactant has seldom had such a start.", "Of 161 random states and tops on covered faces, a search twice as long from another seed found one lower by over 0.1 eV for 29 (18%), by 1.12 eV at most, and only a higher one for 25. It found one for 1 of the 2 that had none.", "In 14 random cases with no spin in the narrower cells, VASP's r²SCAN+rVV10 gave the saddles' heights over their two ends within 0.008 eV of this program's on average (1.0% of their mean size), and 0.04 eV at worst."], "search": "The learned potential PET-MAD relaxed 40 starts, and then 16 changes to the lowest. The starts brought the free molecule down onto the layer, so a lower form may lie behind a barrier. Another learned potential relaxed the lowest again, with more starts. DFT relaxed 5 of the proposed structures.", "reaction": "SiH3Cl(g) → SiH3Cl*", "its_energy_eV": {"covered": {"rev-vdW-DF2": -0.36, "r²SCAN+rVV10": -0.35, "optB88-vdW": -0.43, "RPBE": 0.18, "range": "0.61 eV, 185% of their mean size (0.08 eV without RPBE)", "signs": "differ, but only by RPBE's"}, "clean": {"rev-vdW-DF2": -1.57, "r²SCAN+rVV10": -1.78, "optB88-vdW": -1.49, "RPBE": -0.74}}, "rise_from_the_clean_face_eV": {"rev-vdW-DF2": 1.21, "r²SCAN+rVV10": 1.43, "optB88-vdW": 1.06, "RPBE": 0.92, "range": "0.51 eV, 44% of their mean size (0.37 eV without RPBE)", "signs": "agree"}, "in_rev-vdW-DF2": {"bonded": "no bond to the slab", "bonded_on_the_clean_face": "Si to 1 Co; H to 1 Co; Cl to 1 Co", "bonds_to_the_slab_Å": "none, and the nearest contact is 3.27 Å", "own_bonds_Å": {"Si1–H2": 1.49, "Si1–H3": 1.49, "Si1–H4": 1.49, "Si1–Cl5": 2.08}, "bader_charge_e": -0.06, "bader_charges_e": {"Si1": 2.67, "H2": -0.65, "H3": -0.66, "H4": -0.66, "Cl5": -0.77}, "work_function_eV": {"the_layer_alone": 4.54, "with_it": 4.6}, "wavenumbers_cm-1": "23 35 44 49 69 157 506 623 634 887 894 918 2159 2178 2185", "structure_Å": "Si1 0.00 0.00 4.62; H2 -0.37 0.66 5.90; H3 -1.13 0.05 3.66; H4 1.23 0.61 4.05; Cl5 0.39 -2.00 5.05"}, "notes": ["SiH3Cl* is bound differently on the clean face (Si to 1 Co; H to 1 Co; Cl to 1 Co), so the two faces' values are of unlike states."], "doubts": ["Some of these results are doubtful; see the notes after them."], "notes_on_the_results": {"doubts": ["On PET-MAD 18 of 40 starts of SiH3Cl* on the clean face broke up, so it may split as it lands. Its state is only the lowest that stayed whole."]}, "run_times": ["a search for a fragment's layers with the learned potential PET-MAD (120 atoms): 4,148 s on 16 vCPUs (AMD EPYC).", "anneals by molecular dynamics, and relaxations with a learned potential, and not DFT (112 atoms): 157 s on one shared H100.", "relaxations with a learned potential, and not DFT, 2 runs (112 to 117 atoms): 2 to 5 s each on one shared H100.", "rev-vdW-DF2 relaxation of a slab in our DFT code, 9 runs (112 to 117 atoms): 84 to 617 s each on 16 vCPUs (AMD EPYC, Intel Xeon).", "rev-vdW-DF2 single point on a slab in our DFT code, with a search for lower electronic states, 4 runs (112 to 117 atoms): 28 to 1,043 s each on 16 vCPUs (AMD EPYC, Intel Xeon).", "a search for a fragment's poses with the learned potential PET-MAD (117 atoms): 401 s on 16 vCPUs (AMD EPYC).", "r²SCAN+rVV10 single point on a slab in our DFT code, with a search for lower electronic states, 2 runs (112 to 117 atoms): 271 to 291 s each on 16 vCPUs (Intel Xeon).", "optB88-vdW single point on a slab in our DFT code, with a search for lower electronic states, 2 runs (112 to 117 atoms): 47 to 52 s each on 16 vCPUs (AMD EPYC).", "RPBE single point on a slab in our DFT code, with a search for lower electronic states, 2 runs (112 to 117 atoms): 52 to 97 s each on 16 vCPUs (AMD EPYC).", "rev-vdW-DF2 force constants of an adsorbate by finite differences in our DFT code (117 atoms): 496 s on 16 vCPUs (AMD EPYC)."]}